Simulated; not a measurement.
{"formula": "Ag2GaBO4", "space_group": "I-4", "property": "point defect", "of": {"defect": "Mg on Ga's site"}, "method": {"name": "HSE06 supercell at one k-point, with the atoms held where r²SCAN left them after a search in PBEsol, and corrected for its size", "program": "VASP 6.6.1, with our DFT code for the band gap and the permittivities, and pydefect 0.10.1 for the correction", "known_error": "Only two deep acceptors' levels were checked, which were 0.06 and 0.13 eV deeper than measured; it binds localised holes less deeply than our study in r²SCAN, by up to 2 eV in the widest gaps."}, "notes": ["Charges from +1 to −1 were calculated, in a supercell of 64 atoms whose images lie 9.8 Å apart. There, at one mean-value k-point, away from Γ, VASP relaxed eight defect structures with PBEsol, and then, with r²SCAN, the best at each charge that the defect held. A relaxation stops, often at its first step in the second functional, once it is predicted to gain under 4 meV more in the first or 8 meV in the second, and that gain is counted. One that runs out of steps may have up to 50 meV left. The size correction (after Kumagai and Oba) uses a static permittivity of 10.7 to 11.7 by axis.", "Only the nearest neighbours are listed, so longer bonds may be left out.", "The remaining notes are on the crystal's structure and ground state.", "r²SCAN puts Cu's and Ag's filled d levels too high, so such a compound's gap is typically 0.8 to 1.5 eV too narrow, and can close."], "structure": {"cell": {"a": 4.894, "c": 7.507}, "sites": [["Ag", "2a", 0, 0, 0], ["Ag", "2c", 0, 0.5, 0.25], ["Ga", "2b", 0, 0, 0.5], ["B", "2d", 0, 0.5, 0.75], ["O", "8g", 0.1277, 0.2842, 0.6385]], "relaxed_in": "r²SCAN", "starting_structure": "a calculated one from the Alexandria database"}, "values": {"host_band_gap_eV": 2.07, "stable_charges": [0, -1], "further_charges_may_be_stable": true, "transition_levels": [{"charges": "0/-1", "above_valence_band_eV": 0.74, "below_conduction_band_eV": 1.34}]}, "ground_state": {"method": "r²SCAN", "program": "our DFT code", "energy_above_hull_meV_per_atom": 77, "magnetic_order": "none"}, "notes_on_the_results": {"notes": ["VASP then ran HSE06 on two of the defect's structures and on the perfect cell, with the atoms held. Those are the states that were stable in r²SCAN or might become so, and the hybrid hasn't tested any other charge. The valence-band top is the perfect cell's highest level, moved by r²SCAN's step from its k-point to the true top, and the gap of 2.1 eV is HSE06's by our DFT code.", "As the Fermi level rises through the gap, the defect's charge goes from 0 to −1. (0/−1) lies 0.74 eV above the valence-band top and 1.34 eV below the conduction-band bottom. No positive state was found to be stable in the gap (but no starting structure put a second hole into the first one's distortion).", "Counting from the valence-band top, the study from r²SCAN's energies, in the same gap, has (0/−1) at 1.31 eV. That study's energy at a charge of 0 isn't plain r²SCAN's, whose self-interaction tends to spread a carrier. The trapped hole's energy is taken from its orbital, as calculated in the same structure without that carrier.", "At a charge of −1, it has 4 O at 1.92 Å, where Ga had 4 O at 1.85 Å. At a charge of 0, with one unpaired electron and 46% of the atoms' spin on one Ag, it has 4 O at 1.95 Å, where Ga had 4 O at 1.85 Å.", "With self-interaction taken out, the study in r²SCAN traps a hole 1.31 eV from the valence-band top, at a charge of 0. Methods can differ by half an eV or more on such a carrier, even on one structure."]}, "run_times": {"this_property": ["Our DFT code, r²SCAN single point (8 atoms, 5×5×5 k-mesh): 5 s on 4 vCPUs (Intel Xeon 6975P-C).", "Our DFT code, HSE06 single point with band energies (8 atoms, 6×6×6 k-mesh, bands at 2 k-points): 30 s on 16 vCPUs (AMD EPYC).", "Our DFT code, r²SCAN single point with band energies (8 atoms, 6×6×6 k-mesh, bands at 4 k-points): 11 s on 4 vCPUs (Intel Xeon Platinum 8175M).", "Our DFT code, r²SCAN DFPT Γ-point phonons, permittivity and Born charges with their ground state (8 atoms, 245 k-points, further k-points of its own for the field's response): 1.9 min on 4 vCPUs (Intel Xeon 6975P-C).", "pydefect, finite-size charge corrections, 12 runs: 1 to 4 s each on 4 vCPUs (AMD EPYC), summing to 27 s.", "Its runs, timed or not, include those on the perfect crystal, and the semilocal search for the defect's structures."]}}